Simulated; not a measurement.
{"formula": "CuInSn", "space_group": "F-43m", "property": "electron–phonon coupling and superconductivity", "method": {"name": "Harmonic phonons and their coupling to the electrons by linear response in r²SCAN, without spin–orbit coupling, and then the isotropic Eliashberg equations, with an assumed μ* of 0.13, the conventional value (arXiv:cond-mat/9604124), which we take at the phonons' root mean square energy", "program": "dft", "known_error": "In our tests on 39 superconductors it gave 0.3 to 5.5 times the measured transition temperature, and typically 1.3 times, on 20 its λ was typically 1.5 times the value inferred from experiment, and a few metals that hardly superconduct, or don't, got transitions of up to 12 K."}, "notes": ["The mesh of phonons stands for a supercell 13 Å wide. The electrons' smearing of 0.4 eV, with which the phonons were calculated, can hide a weak charge-density wave. For the sums over the Fermi surface, the phonons and their coupling were interpolated onto a much denser mesh.", "A transition temperature of zero means that none was found down to 0.1 K.", "Our own script gets the gap at 0 K, which is Δ and not 2Δ, from the isotropic transition by Mitrović's fit, the coherence length from that gap, and the penetration depth from λ and the plasma energy, as means over directions for a crystal without defects.", "The remaining notes are on the crystal's structure and ground state.", "r²SCAN puts grey tin, the reference for Sn, about 0.1 eV per atom too far below white tin, the metal (against the real difference in Mehl et al., arXiv:2010.07168). So a metal's formation energy can be about 0.1 eV too high for each Sn atom, as our fit to measured intermetallics also finds, with a wide scatter. That changes its energy above the hull only where elemental Sn is a competing phase."], "caution": "Some of these results are doubtful; see the notes after them.", "values": {"electron_phonon_coupling_lambda": 0.41, "lambda_by_the_element_that_moves": {"Cu": 0.11, "In": 0.15, "Sn": 0.15}, "three_lowest_branches_share_of_lambda_percent": 43, "most_strongly_coupled_share_of_the_zone_that_gives_half_of_lambda_percent": 39, "superconducting_temperature_K": 0.24, "superconducting_temperature_at_other_mu_star_K": {"0.10": 0.55, "0.16": 0}, "superconducting_temperature_anisotropic_K": 0.28, "superconducting_temperature_by_mcmillans_formula_K": 0.28, "superconducting_temperature_by_allen_and_dynes_formula_K": 0.29, "superconducting_gap_meV": 0.037, "london_penetration_depth_nm": 31, "coherence_length_nm": 4800, "sommerfeld_coefficient_with_phonon_enhancement_mJ_per_K2_per_mol_of_formula_units": 3.4, "states_of_both_spins_at_fermi_level_per_eV_per_atom": 0.34, "plasma_energy_eV": 7.6, "root_mean_square_fermi_speed_1e6_m_per_s": 1.18, "coupling_weighted_logarithmic_mean_phonon_energy_meV": 11, "coupling_weighted_root_mean_square_phonon_energy_meV": 13, "lambda_times_mean_square_phonon_energy_meV2": 67, "phonon_energy_below_which_half_of_lambda_lies_meV": 12, "highest_phonon_energy_meV": 21}, "structure": {"cell": {"a": 6.35}, "sites": [["Cu", "4a", 0, 0, 0], ["In", "4c", 0.25, 0.25, 0.25], ["Sn", "4d", 0.75, 0.75, 0.75]], "relaxed_in": "r²SCAN", "starting_structure": "a calculated one from the Alexandria database"}, "ground_state": {"method": "r²SCAN", "program": "dft", "energy_above_hull_meV_per_atom": 26, "magnetic_order": "none"}, "notes_on_the_results": {"notes": ["The anisotropic transition temperature is from equations that let the gap vary over the Fermi surface, and follow the density of states away from the Fermi level. At a quarter of that temperature, the middle 90% of the states at the Fermi level have gaps of 0.035 to 0.052 meV, a spread of 42% of their mean. With a transition under 1 K, that spread is unsure, and isn't among the values.", "With an eighth of the points on the mesh for the Fermi surface, λ comes out within 1%, and the transition within 0.1 K. The full mesh's density of states is within 3% of the converged one. The phonons' own mesh wasn't refined. The phonons were calculated directly at none of the wavevectors that would double the primitive cell, so an instability there could be missed."]}, "run_times": {"this_property": ["r²SCAN single point (3 atoms, 5×5×5 k-mesh): 2 s on 4 vCPUs (AMD EPYC).", "r²SCAN relaxation, 2 runs (3 atoms, 4 steps): 4 s (9×9×9 k-mesh) and 10 s (15×15×15 k-mesh) on 4 vCPUs (AMD EPYC).", "r²SCAN DFPT electron–phonon coupling with its ground state, Boltzmann resistivity and Eliashberg equations (3 atoms, 9×9×9 k-mesh, 3×3×3 q-mesh, 22×22×22 fine k- and q-mesh): 2.9 min on 16 vCPUs (AMD EPYC).", "Together these used 47 vCPU-minutes."]}}